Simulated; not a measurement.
{"formula": "Sc11Ga4Al9", "space_group": "Cmmm", "property": "electric field gradients and quadrupole couplings", "method": {"name": "r²SCAN", "program": "dft", "known_error": "In our tests on 74 crystals, none a known magnet or with a U, 83 quadrupole couplings lay typically 10% from the measured ones, but small ones can be far off, and in four salts with nearly degenerate d orbitals Fe's Mössbauer splittings were mostly 1.6 to 3 times too large."}, "notes": ["The gradients are for atoms at rest. Vzz is the tensor's principal value of largest size. A coupling is the size of eQVzz/h, for the isotope's tabulated quadrupole moment Q (Stone, IAEA, INDC(NDS)-0833, 2021). A site's number counts its element's sites in the structure's order.", "The gradients are those of the magnetic state, whose order, uneven filling of the orbitals or slight distortion can give a site a gradient or an asymmetry that the structure's symmetry forbids. Where it makes a site's atoms differ, the largest is given. An NQR line leaves out the hyperfine field of that order, which would split it."], "caution": "Some of these results are doubtful; see the notes after them.", "values": {"sites": {"Sc1": {"Vzz_1e21_V_per_m2": -1.56, "asymmetry": 0.02, "isotope": "45Sc", "quadrupole_coupling_size_MHz": 8.31, "highest_NQR_line_MHz": 1.78}, "Sc2": {"Vzz_1e21_V_per_m2": 3.99, "asymmetry": 0.3, "isotope": "45Sc", "quadrupole_coupling_size_MHz": 21.3, "highest_NQR_line_MHz": 4.51}, "Sc3": {"Vzz_1e21_V_per_m2": 0.26, "asymmetry": 0.13, "isotope": "45Sc", "quadrupole_coupling_size_MHz": 1.41, "highest_NQR_line_MHz": 0.301}, "Sc4": {"Vzz_1e21_V_per_m2": 3.56, "asymmetry": 0.27, "isotope": "45Sc", "quadrupole_coupling_size_MHz": 18.9, "highest_NQR_line_MHz": 4.02}, "Sc5": {"Vzz_1e21_V_per_m2": 1.79, "asymmetry": 0.18, "isotope": "45Sc", "quadrupole_coupling_size_MHz": 9.53, "highest_NQR_line_MHz": 2.04}, "Ga": {"Vzz_1e21_V_per_m2": 1.28, "asymmetry": 0.93, "isotope": "69Ga", "quadrupole_coupling_size_MHz": 5.29, "highest_NQR_line_MHz": 3.0}, "Al1": {"Vzz_1e21_V_per_m2": 0.45, "asymmetry": 0.52, "Vzz_axis": "along a", "isotope": "27Al", "quadrupole_coupling_size_MHz": 1.59, "highest_NQR_line_MHz": 0.456}, "Al2": {"Vzz_1e21_V_per_m2": -1.28, "asymmetry": 0.62, "Vzz_axis": "at 84° to its shortest bond (to Ga)", "isotope": "27Al", "quadrupole_coupling_size_MHz": 4.55, "highest_NQR_line_MHz": 1.28}, "Al3": {"Vzz_1e21_V_per_m2": -0.65, "asymmetry": 0.75, "Vzz_axis": "at 59° to its shortest bond (to Ga)", "isotope": "27Al", "quadrupole_coupling_size_MHz": 2.31, "highest_NQR_line_MHz": 0.637}}}, "structure": {"cell": {"a": 13.342, "b": 20.422, "c": 3.333}, "sites": [["Sc", "2a", 0, 0, 0], ["Sc", "4g", 0.2969, 0, 0], ["Sc", "4i", 0, 0.1632, 0], ["Sc", "4i", 0, 0.3706, 0], ["Sc", "8p", 0.2282, 0.1783, 0], ["Ga", "8q", 0.1579, 0.3984, 0.5], ["Al", "2c", 0.5, 0, 0.5], ["Al", "8q", 0.1036, 0.2682, 0.5], ["Al", "8q", 0.1412, 0.0736, 0.5]], "relaxed_in": "r²SCAN", "starting_structure": "a calculated one from the Alexandria database"}, "ground_state": {"method": "r²SCAN", "program": "dft", "energy_above_hull_meV_per_atom": 57, "magnetic_order": "antiferromagnetic"}, "notes_on_the_results": {"notes": ["By Löwdin's projections, Al1's p orbital along the axis of Vzz holds 0.69 electrons, and the two across it 0.76 each on average; Al2's p orbital along the axis of Vzz holds 0.88 electrons, and the two across it 0.80 each on average; Al3's p orbital along the axis of Vzz holds 0.83 electrons, and the two across it 0.81 each on average. These counts move charge from anions to cations, so they compare only between sites with like neighbours, and to about 0.03 electron. In our tests an imbalance of under 0.2 electron followed the gradient poorly.", "At Sc1, Sc2, Sc3, Sc4, Sc5 and Ga, a coarser mesh of k-points may change the gradient by up to a quarter, or by 0.04 × 10²¹ V/m² where it is small.", "Where the asymmetry is near 1, Vzz's sign and axis say little.", "The remaining notes are on the crystal's structure and ground state.", "DFT often gives a metal weak moments that the real one lacks, so this one's may not be real."]}, "run_times": {"this_property": ["r²SCAN single point with electric field gradients, 2 runs (24 atoms, spin-polarised): 2.0 min (192 k-points) and 4.8 min (480 k-points) on 16 vCPUs (AMD EPYC).", "r²SCAN single point (24 atoms, 192 k-points, spin-polarised): 3.1 min on 16 vCPUs (AMD EPYC).", "Together these used 2.6 vCPU-hours."]}}